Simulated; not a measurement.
{"formula": "C14H12CuN4O4", "space_group": "C2/c", "property": "effective masses", "method": {"name": "r²SCAN+rVV10 without spin–orbit coupling or phonons, as the bare bands' conductivity masses, averaged over each edge's carriers at 300 K", "program": "The DFT code and BoltzTraP2 26.3.1"}, "notes": ["A carrier's mass is the harmonic mean over directions.", "The distance to the next band is the least at one k-point, among the states within 0.1 eV of the edge.", "A density-of-states mass is that of one band with both spins which would hold as many carriers.", "The moments are held in their order, which a real crystal may have lost at 300 K. Another order, even of nearly the same energy, can halve or double a heavy mass.", "Values are capped at 50 mₑ. A heavier mass is only rough, and the interpolation's noise can make it far too light.", "Coordinates of k are in the reciprocal axes of the conventional cell.", "The remaining notes are on the crystal's structure and ground state.", "r²SCAN binds monovalent Cu in oxides too weakly against divalent Cu and the metal, by about 0.1 eV for each Cu atom in our test against measurement. So it makes Cu₂O unstable against CuO and Cu, though the real one is stable.", "Without a U, the gap in r²SCAN+rVV10 of a compound with moments on an open d shell can be several times too narrow.", "r²SCAN+rVV10 can choose the wrong magnetic order, or give one to a crystal that really has none."], "caution": "Some of these results are doubtful; see the notes after them.", "values": {"electron_mass_mₑ": 37, "electron_masses_by_direction_mₑ": {"along a": 13, "along b": "over 50", "normal to the ab plane": "over 50"}, "electron_density_of_states_mass_mₑ": 13, "effective_density_of_conduction_states_at_300_K_per_cm3": 1.2e+21, "conduction_bottom_at": "Γ", "distance_to_the_next_conduction_band_of_its_spin_eV": 0.0, "distance_to_the_conduction_bottom_of_the_other_spin_eV": 0.71, "hole_mass_mₑ": 27, "hole_masses_by_direction_mₑ": {"along a": 10, "along b": "over 50", "normal to the ab plane": "over 50"}, "hole_density_of_states_mass_mₑ": 12, "effective_density_of_valence_states_at_300_K_per_cm3": 1.1e+21, "valence_top_at": "zone-boundary point k = (1, 0, 0)", "distance_to_the_next_valence_band_of_its_spin_eV": 0.0, "distance_to_the_valence_top_of_the_other_spin_eV": 0.61}, "structure": {"cell": {"a": 21.352, "b": 5.137, "c": 13.875, "beta": 116.45}, "sites": [["Cu", "4a", 0, 0, 0], ["C", "8f", 0.0327, 0.4508, 0.1465], ["C", "8f", 0.1121, 0.0627, 0.4565], ["C", "8f", 0.1272, 0.2339, 0.1786], ["C", "8f", 0.146, 0.4358, 0.2498], ["C", "8f", 0.1835, 0.1601, 0.4792], ["C", "8f", 0.2098, 0.3867, 0.5393], ["C", "8f", 0.2241, 0.0252, 0.4402], ["O", "8f", 0.0832, 0.1111, 0.8883], ["O", "8f", 0.0854, 0.1674, 0.5133], ["N", "8f", 0.0563, 0.2456, 0.1141], ["N", "8f", 0.0858, 0.4299, 0.7284], ["H", "8f", 0.0206, 0.5182, 0.3878], ["H", "8f", 0.0822, 0.2782, 0.774], ["H", "8f", 0.1587, 0.0803, 0.1702], ["H", "8f", 0.1779, 0.4913, 0.5689], ["H", "8f", 0.1958, 0.4888, 0.3142], ["H", "8f", 0.2028, 0.1494, 0.8935]], "relaxed_in": "r²SCAN+rVV10", "starting_structure": "a measured one from the Crystallography Open Database"}, "ground_state": {"method": "r²SCAN+rVV10", "program": "dft", "energy_above_hull_meV_per_atom": 207, "magnetic_order": "ferromagnetic", "kind_of_order_is_decided_in_this_method": false}, "notes_on_the_results": {"notes": ["Electrons, whose edge lies at Γ: 13.3 mₑ along a, 220 along b and 740 normal to the ab plane, with a harmonic mean of 37.0. Their density-of-states mass, that of one band with both spins which would hold as many carriers as all their valleys do, is 13.2 mₑ. At the edge's own wavevector, the next band of its spin lies 0.01 eV higher. Among the states within 0.1 eV of the edge, that vertical distance falls to zero. The other spin's edge lies about 0.71 eV higher.", "Holes, whose edge lies at the zone-boundary point k = (1, 0, 0): 10.3 mₑ along a, 110 along b and 240 normal to the ab plane, with a harmonic mean of 27.0. Their density-of-states mass, that of one band with both spins which would hold as many carriers as all their valleys do, is 12.1 mₑ. At the edge's own wavevector, the next band of its spin lies 0.03 eV lower. Among the states within 0.1 eV of the edge, that vertical distance falls to zero. The other spin's edge lies about 0.61 eV lower.", "HSE06 puts the conduction bottom at zone-boundary point k = (0.5, 0.5, −0.5), so the electrons' masses may differ from these.", "HSE06 puts the valence top at zone-boundary point k = (0.5, 0.5, −0.5), so the holes' masses may differ from these.", "The gap of these bands, 1.91 eV, is well under HSE06's, 4.06, but HSE06 can overstate the gaps of such compounds, so either may be the nearer.", "The remaining notes are on the crystal's structure and ground state.", "The magnetic order is undecided, since the lowest states are too close to rank with confidence."], "on_the_method": {"known_error": "We have no test on magnets or on bands as narrow as its electrons' and holes', whose masses depend strongly on the functional, and whose real carriers often hop as small polarons."}}, "run_times": {"this_property": ["r²SCAN+rVV10 single point with band energies, 4 runs (70 atoms, 60 k-points, spin-polarised): from 44 s (bands at 34 k-points) to 5.0 min (bands at 320 k-points) on 16 vCPUs (AMD EPYC), summing to 12 min.", "BoltzTraP2, band interpolation and Boltzmann transport (70 atoms, 4 bands, 181 irreducible k-points): 3 s on 4 vCPUs (AMD EPYC).", "Together these used 3.2 vCPU-hours."]}}